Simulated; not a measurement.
{"formula": "Sr3Pt8Au", "space_group": "R3m", "property": "orbital make-up of the electronic states", "method": {"name": "r²SCAN, with Löwdin's projections of the states", "program": "our DFT code", "known_error": "In our tests on 61 crystals, our DFT code and VASP agreed within 0.05 eV on a centre and 1 point on a share nine times in ten, but another choice of orbitals often changes a share by 10 to 60% of itself, and typically moves a centre by 0.1 eV, or by 0.3 for an early metal's d and 0.7 for a metal's p."}, "notes": ["Our DFT code projects the states on free atoms' orbitals, made orthogonal by Löwdin's method, and our own script averages over energy, so counts and shares are approximate.", "A shell's centre is the mean energy of the middle 80% of its filled states, over all its element's atoms, and its marks are the means around their 10% and 90% points. Its count includes its share of the bonds, so a formally empty shell has one too.", "Energies are from the Fermi level, and states are counted down to −12 eV. A shell may have gaps between its marks, so its centre is a mean and needn't be a level. Weight in a distant band can pull a mark far out, and the centre too.", "Densities of states are of both spins, and are converged to about 5%, except beside narrow peaks and in dips. Those at the Fermi level are averaged over about 0.1 eV, so beside a steep edge they take in its tail.", "The rest of the states lies in shells that aren't named, such as most elements' outer s, or in no orbital, as between the atoms. Most metals' empty p shells aren't projected on, so their neighbours' counts and shares take in part of that weight.", "The empty d shell of Sr is projected on for the shares, and not for the counts.", "The d shell of Sr is wide enough to take in part of the neighbours' states, so its weight at the Fermi level can be too high.", "These states are calculated without spin–orbit coupling, which would split Au 5d and Pt 5d."], "structure": {"cell": {"a": 5.455, "c": 26.766}, "sites": [["Sr", "3a", 0, 0, 0], ["Sr", "3a", 0, 0, 0.1288], ["Sr", "3a", 0, 0, 0.5103], ["Pt", "3a", 0, 0, 0.3161], ["Pt", "3a", 0, 0, 0.8167], ["Pt", "9b", 0.1664, 0.8336, 0.9009], ["Pt", "9b", 0.1679, 0.8321, 0.3988], ["Au", "3a", 0, 0, 0.6323]], "relaxed_in": "r²SCAN", "starting_structure": "a calculated one from the Alexandria database"}, "values": {"filled_shells": {"Pt 5d": {"electrons_per_atom": 9.1, "centre_eV": -2.95, "lower_mark_eV": -5.1, "upper_mark_eV": -1.1}, "Au 5d": {"electrons_per_atom": 9.8, "centre_eV": -3.46, "lower_mark_eV": -4.7, "upper_mark_eV": -1.7}}, "states_at_the_fermi_level_per_eV_per_atom": 0.65, "mean_states_per_eV_per_atom_in_ranges_from_the_fermi_level": {"−1.5 to 0 eV": 0.99, "−0.3 to 0 eV": 0.63, "0 to 0.3 eV": 0.43, "0 to 1.5 eV": 0.33}, "shares_at_the_fermi_level_percent": {"Pt 5d": 63, "Sr 4d": 12, "Au 5d": 1, "the rest": 24}, "states_at_the_fermi_level_per_eV_per_atom_of_its_element": {"Sr 4d": 0.32, "Pt 5d": 0.62, "Au 5d": 0.066}}, "ground_state": {"method": "r²SCAN", "program": "our DFT code", "energy_above_hull_meV_per_atom": 34, "magnetic_order": "none"}, "notes_on_the_results": {"notes": ["Within 1.5 eV of the Fermi level the density of states, per eV and atom and averaged over about 0.1 eV, is highest (2.43) at the lower end of that range. Within 1.5 eV of the Fermi level it is lowest (0.19) at +1.25 eV."]}, "run_times": {"this_property": ["Our DFT code, r²SCAN single point with density of states, 2 runs (12 atoms, 8×8×8 k-mesh, 14×14×14 k-mesh for the density of states): 77 to 83 s each on 16 vCPUs (AMD EPYC).", "Of these, the runs added for the analysis of the shells (methods run: r²SCAN) used 22 vCPU-minutes.", "Of these, the runs added for the analysis of the Fermi level (methods run: r²SCAN) used 21 vCPU-minutes.", "A calculation may also rest on runs that weren't added for it."]}}